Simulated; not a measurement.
{"formula": "Tl2GaTiBr6", "space_group": "P-1", "property": "magnetic ground state among collinear orders", "method": {"name": "r²SCAN+U+rVV10 (U = 1.4 eV on Ti)", "program": "dft", "known_error": "On oxides and halides with a U in our tests, it told rightly whether a magnet has a net moment or is an antiferromagnet in 158 of 184, missed measured ordered moments by 0.3 μB on average, and gave an order to 10 of 11 that really have none. Its competing phases and elements may have used any of our builds. Put on one zero, their energies agreed within 0.13 meV per atom in nine of ten, but about one magnetic run in fifty ended in another state."}, "notes": ["The moments are spins alone, and a site's is that within a sphere whose radius is about 0.4 of its atom's shortest bond.", "The values with spin–orbit coupling rest on a further run, with no atom moved and the spins started along c. All the others leave it out.", "In our tests on five chlorides and bromides, the gap in r²SCAN with a U was up to 1.5 eV too narrow.", "A U can give moments to a compound with one d electron that really has none, as it does the metal SrVO₃, and VO₂, whose ions really pair.", "With a U, an order of the d orbitals can distort a crystal far more than it really does."], "caution": "Some of these results are doubtful; see the notes after them.", "values": {"magnetic_order": "antiferromagnetic", "kind_of_order_is_decided_in_this_method": true, "net_moment_μB_per_formula_unit": 0.0, "site_moments_μB": {"Ti": [0.88, -0.88]}, "with_spin_orbit": {"sizes_of_spin_moments_μB": {"Ti": 0.88}}, "without_it_on_the_same_k_points": {"sizes_of_spin_moments_μB": {"Ti": 0.88}}, "list_of_orders": [{"order": "the ground state's order (spins opposed in half of the Ti–Ti pairs at 7.33 Å and none at 7.56 Å)", "energy_meV_per_magnetic_atom": -0.7}, {"order": "spins opposed in none of the Ti–Ti pairs at 7.33 Å and all at 7.56 Å", "energy_meV_per_magnetic_atom": -0.6}, {"order": "spins opposed in all of the Ti–Ti pairs at 7.33 Å and all at 7.56 Å", "energy_meV_per_magnetic_atom": -0.3}, {"order": "spins opposed in all of the Ti–Ti pairs at 7.33 Å and none at 7.56 Å", "energy_meV_per_magnetic_atom": -0.2}, {"order": "parallel spins", "energy_meV_per_magnetic_atom": 0}]}, "structure": {"cell": {"a": 7.322, "b": 7.331, "c": 7.558, "alpha": 63.48, "beta": 64.43, "gamma": 65.01}, "sites": [["Tl", "2i", 0.2629, 0.2316, 0.2604], ["Ga", "1a", 0, 0, 0], ["Ti", "1h", 0.5, 0.5, 0.5], ["Br", "2i", 0.1759, 0.3596, 0.6883], ["Br", "2i", 0.2971, 0.8023, 0.6685], ["Br", "2i", 0.3545, 0.7507, 0.1854]], "relaxed_in": "r²SCAN+U+rVV10 (U = 1.4 eV on Ti)", "starting_structure": "a calculated one from the Alexandria database"}, "ground_state": {"method": "r²SCAN+U+rVV10", "program": "dft", "energy_above_hull_meV_per_atom": 60}, "notes_on_the_results": {"notes": ["By their coarse meshes of k-points, the list's energies can be several meV off.", "The crystal's relaxation began in space group R3 with 10 atoms in the primitive cell, and didn't keep that symmetry.", "Spins are opposed in half of the Ti–Ti pairs at 7.33 Å and in none at 7.56 Å. The spins form alternating (010) layers, 6.3 Å apart. With its spins parallel, the net moment is 1.00 μB per formula unit, which counts the spin outside the spheres too. The spins lie 7.3 Å or more apart and hardly couple, so they would be paramagnetic at all but the lowest temperatures.", "This is the lowest state found from 13 collinear starts. The list's distances and energies, per Ti, are from rougher runs with fewer k-points, on the structure relaxed from parallel spins. With the full k-points, and relaxed only where that promised a gain, this state lies 0.5 meV per Ti below parallel spins. Relaxing this order promised next to no gain, so its structure is the one to which the parallel start relaxed. The list leaves out further states, from −0.1 up.", "The electrons with a U may settle in several states, and this is the lowest that a search found in this cell. The orbitals with a U have less symmetry than the starting structure, and the atoms were free to follow. A run that starts from free atoms' orbitals, with high parallel spins, ends instead in a metal. That lies 37 meV per atom above the lowest state that a search of the orbitals finds, with both on a starting guess that a learned potential had relaxed and DFT hadn't."]}}